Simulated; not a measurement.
{"step": "CH3C(O)2CHC(CH3)O* + O* → CH3C(O)2CHC(CH2)O* + OH*", "face": "Mo(110)", "about": "Part of a network of reactions for the thermal atomic layer deposition of Mo on itself. The slab was cut from the crystal at rev-vdW-DF2's lattice (a = 3.149 Å), and is 6.7 Å thick, with its lowest 50% of atoms held. In rev-vdW-DF2's tests of this slab with Cl, CO and an adatom, a finer k-mesh than the energies' moved an energy of adsorption by up to 0.03 eV (1.5%), a wider cell (where the site was the same) by 0.02 eV (0.8%), and more held layers by 0.02 eV (0.9%), where the percentages are of those energies' mean size. ", "method": "Plane-wave PAW DFT in our DFT code. rev-vdW-DF2 made the structures and vibrations, from starts that learned potentials proposed, and r²SCAN+rVV10, optB88-vdW and RPBE are single points on those structures. optB88-vdW is close kin to rev-vdW-DF2, so their agreement shows little, and RPBE has no dispersion, so it binds large fragments too weakly. A star marks what is adsorbed. Each fragment is alone in its cell on a clean face, where a film that grows is crowded and rough. Energies are electronic, with no zero-point energy unless they say so. The slab is Mo64, with its lowest 32 atoms held, in a cell of 1.12 nm² by 25 Å, with a dipole correction. Its k-mesh is 2×2 shifted for structures and 3×3 for energies, which are extrapolated from a Gaussian smearing of 0.2 eV. Each energy had a search for lower electronic states. rev-vdW-DF2's also tested for a magnet, and the other methods have spin only where it found one. Wavenumbers are with the slab held still, so by the reduced mass the stretch of a bond to one of its atoms is too low, by up to about half where that atom is much the lighter. Reactants and products are each at their lowest found, and apart, from runs that aren't among those timed here. Atoms count as bonded within 1.22 times the sum of their covalent radii plus 0.1 Å, and hollows of different stacking aren't told apart.", "search": "The learned potential PET-MAD began 18 scans and 40 guesses with the bonds half made, and refined the lowest, which it also tried at 24 other places. Another learned potential climbed from 32 copies of the lowest tops. DFT tried 4 of the lowest paths, and a lower one may exist. Moves between sites and conformers are taken to be faster than the step. One calculator jumped between all these structures, which is the likely cause of any warning on its trajectory's energy.", "known_errors": ["Against 15 barriers of small molecules on Ru, Rh, Ir and NiAl, derived from measurements (three are those of functionals that match molecular beams, one of them RPBE), the mean absolute error was 0.41 eV (46% of the mean size) in rev-vdW-DF2, 0.50 (55%) in r²SCAN+rVV10, 0.35 (39%) in optB88-vdW and 0.16 (18%) in RPBE. On average rev-vdW-DF2 put the 7 from the gas 0.56 eV (77%) too low, the 5 splittings on the surface 0.29 eV (31%) too low and the 3 recombinations 0.28 eV (22%) too high. In rev-vdW-DF2, 29 differences between them of over 0.2 eV (0.87 on average) were 58% off, and 86% had the right sign. So rev-vdW-DF2 missed our pass mark (0.2 eV and 25%, with differences under 50% off and 85% right in sign). RPBE met it. Trends between faces are barely tested. No measured case had a halogen, a precursor or a large ligand, or was on Mo or a silicide.", "A random 162 steps were searched again on PET-MAD alone, about three times as hard and from another seed. In rev-vdW-DF2 its top was over 0.1 eV lower (about 14% of a typical barrier) in 24, and that much higher in 11. Only 10 of the lower ones were converged saddles that lead to the products, and those were at most 0.5 eV lower.", "As a test of the program alone, VASP made r²SCAN+rVV10 single points on the same structures for 1099 steps of smaller fragments without spin. Its barriers differed from our DFT code's by a mean 0.004 eV (0.6% of their mean size), and by at most 0.03."], "outcome": "The top is a saddle that was converged on DFT's forces, with a negative curvature along its mode. DFT relaxations from its two sides gave the structures before and after it. Those could stop at 0.05 eV/Å, so either may be a shelf and no true minimum.", "top_above_the_reactants_eV": {"rev-vdW-DF2": 1.28, "r²SCAN+rVV10": 1.31, "optB88-vdW": 1.27, "RPBE": 1.31, "range": "0.04 eV, 3% of their mean size (0.04 eV without RPBE)"}, "reaction_energy_eV": {"rev-vdW-DF2": 0.59, "r²SCAN+rVV10": 0.56, "optB88-vdW": 0.65, "RPBE": 0.67, "range": "0.11 eV, 18% of their mean size (0.09 eV without RPBE)", "signs": "agree"}, "rates": {"about": "By transition-state theory, at kT/h over the highest in free energy of the top and the two sides, with no tunnelling, diffusion or count of equivalent paths. Where two fragments meet, a constant is per site, and is to be multiplied by both coverages. The adsorbate's atoms vibrate harmonically on a rigid slab, with imaginary modes and those under 50 cm⁻¹ raised to that, which understates the entropy of what is loosely bound.", "°C": [200, 300, 400], "forward": {"rev-vdW-DF2_zero_point_change_to_the_top_eV": -0.1, "rev-vdW-DF2_prefactor_over_the_top_at_300_°C_per_s": "4.5e+12", "log10_rate_constant_per_s": {"rev-vdW-DF2": [0.1, 2.3, 3.9], "r²SCAN+rVV10": [-0.3, 2.0, 3.6], "optB88-vdW": [0.2, 2.4, 3.9], "RPBE": [-0.2, 2.1, 3.6], "range": [0.5, 0.4, 0.3], "range_without_RPBE": [0.5, 0.4, 0.3]}}, "backward": {"rev-vdW-DF2_zero_point_change_to_the_top_eV": -0.11, "rev-vdW-DF2_prefactor_over_the_top_at_300_°C_per_s": "9.2e+12", "log10_rate_constant_per_s": {"rev-vdW-DF2": [6.8, 7.9, 8.7], "r²SCAN+rVV10": [6.1, 7.3, 8.2], "optB88-vdW": [7.6, 8.5, 9.2], "RPBE": [7.3, 8.3, 9.1], "range": [1.5, 1.2, 1.0], "range_without_RPBE": [1.5, 1.2, 1.0]}}}, "in_rev-vdW-DF2": {"apart": {"CH3C(O)2CHC(CH3)O*": "C to 2 Mo (×2); O to 2 Mo (×2); O to 3 Mo", "O*": "O to 3 Mo", "CH3C(O)2CHC(CH2)O*": "C to 2 Mo; C to 1 Mo (×2); O to 2 Mo (×3)", "OH*": "O to 3 Mo"}, "along_the_path": {"before": {"eV_against_the_top_on_the_structures_mesh": -0.88, "parting_C1–H4_Å": 1.1, "forming_H4–O16_Å": 2.58, "bonded": "O to 2 Mo (×2); C to 1 Mo; O to 3 Mo (×2)"}, "top": {"eV_against_the_top_on_the_structures_mesh": 0.0, "parting_C1–H4_Å": 1.51, "forming_H4–O16_Å": 1.15, "bonded": "O to 2 Mo (×2); C to 1 Mo; O to 3 Mo (×2)"}, "after": {"eV_against_the_top_on_the_structures_mesh": -0.11, "parting_C1–H4_Å": 2.14, "forming_H4–O16_Å": 0.99, "bonded": "O to 2 Mo (×2); C to 1 Mo; O to 3 Mo (×2)"}}, "at_the_top": {"bonds_to_the_slab_Å": {"O6–Mo(s)": [2.16, 2.17], "C7–Mo(s)": [2.34], "O14–Mo(s)": [2.13, 2.21], "O15–Mo(s)": [2.12, 2.19, 2.21], "O16–Mo(s)": [2.08, 2.18, 2.19]}, "own_bonds_Å": {"C1–C5": 1.4, "C5–O6": 1.35, "C5–C7": 1.46, "C7–C9": 1.54, "C9–C10": 1.51, "C9–O14": 1.4, "C9–O15": 1.5, "H4–O16": 1.15}, "bader_charge_e": -2.87, "bader_charges_e": {"C1": -0.17, "C5": 0.52, "O6": -1.16, "C7": -0.26, "C9": 0.86, "C10": 0.04, "O14": -1.08, "O15": -1.1, "O16": -1.16}, "work_function_eV": {"clean": 4.84, "with_it": 4.08}, "d_band_centre_of_the_bonded_atoms_when_clean_eV": -0.21, "largest_move_of_a_slab_atom_Å": 0.22, "wavenumbers_cm-1": "1065i 111 130 152 207 213 223 236 258 297 306 329 373 388 406 458 477 551 555 577 606 626 635 698 797 886 903 917 945 975 1032 1093 1141 1154 1226 1254 1296 1351 1376 1422 1425 1516 2952 2991 3022 3029 3037 3117", "structure_Å": "C1 0.00 0.00 3.25; H2 0.75 -0.06 4.05; H3 -0.89 0.61 3.45; H4 0.64 0.99 2.31; C5 -0.19 -1.14 2.46; O6 -1.31 -1.24 1.72; C7 0.81 -2.18 2.26; H8 1.70 -2.00 2.89; C9 0.40 -3.66 2.36; C10 0.57 -4.31 3.72; H11 0.31 -5.38 3.65; H12 1.60 -4.20 4.07; H13 -0.12 -3.82 4.43; O14 -0.84 -3.94 1.80; O15 1.32 -4.35 1.39; O16 0.97 1.56 1.37; Mo(s) -2.11 -0.12 0.07; Mo(s) -1.32 -2.72 0.12; Mo(s) 1.68 -2.60 0.13; Mo(s) -0.24 -5.26 0.13; Mo(s) 2.61 -5.35 0.03; Mo(s) 0.84 -0.11 -0.02; Mo(s) -0.33 2.50 0.04; Mo(s) 2.52 2.40 0.08"}}, "run_times": ["a search for a fragment's poses with the learned potential PET-MAD (79 atoms): 512 s on 16 vCPUs (Intel Xeon).", "a search for a step's saddles with the learned potential PET-MAD (80 atoms): 778 s on 16 vCPUs (AMD EPYC).", "rev-vdW-DF2 search for a saddle and its ends in our DFT code, with the learned potential PET-MAD choosing the steps, 2 runs (80 atoms): 593 to 1,203 s each on 16 vCPUs (Intel Xeon).", "rev-vdW-DF2 relaxation of a slab in our DFT code (64 atoms): 29 s on 16 vCPUs (AMD EPYC).", "rev-vdW-DF2 single point on a slab in our DFT code, with a search for lower electronic states, 3 runs (64 to 80 atoms): 20 to 291 s each on 16 vCPUs (AMD EPYC).", "r²SCAN+rVV10 single point on a slab in our DFT code, with a search for lower electronic states, 2 runs (64 to 80 atoms): 149 to 166 s each on 16 vCPUs (AMD EPYC).", "optB88-vdW single point on a slab in our DFT code, with a search for lower electronic states, 2 runs (64 to 80 atoms): 41 to 74 s each on 16 vCPUs (AMD EPYC, Intel Xeon).", "RPBE single point on a slab in our DFT code, with a search for lower electronic states, 2 runs (64 to 80 atoms): 45 to 107 s each on 16 vCPUs (AMD EPYC, Intel Xeon).", "searches for saddles and their ends with a learned potential, and not DFT (80 atoms): 18 s on one shared H100.", "rev-vdW-DF2 force constants of an adsorbate by finite differences in our DFT code, 3 runs (80 atoms): 572 to 723 s each on 16 vCPUs (AMD EPYC, Intel Xeon)."]}